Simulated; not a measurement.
{"formula": "La2Pt4SnSi3", "space_group": "P-4m2", "property": "orbital make-up of the electronic states", "method": {"name": "r²SCAN, with Löwdin's projections of the states", "program": "our DFT code", "known_error": "In our tests on 61 crystals, our DFT code and VASP agreed within 0.05 eV on a centre and 1 point on a share nine times in ten, but another choice of orbitals often changes a share by 10 to 60% of itself, and typically moves a centre by 0.1 eV, or by 0.3 for an early metal's d and 0.7 for a metal's p."}, "notes": ["Our DFT code projects the states on free atoms' orbitals, made orthogonal by Löwdin's method, and our own script averages over energy, so counts and shares are approximate.", "A shell's centre is the mean energy of the middle 80% of its filled states, over all its element's atoms, and its marks are the means around their 10% and 90% points. Its count includes its share of the bonds, so a formally empty shell has one too.", "Energies are from the Fermi level, and states are counted down to −12 eV, or −17 for La 5d, Sn 5s, Sn 5p and Si 3p. A shell may have gaps between its marks, so its centre is a mean and needn't be a level. Weight in a distant band can pull a mark far out, and the centre too.", "Densities of states are of both spins, and are converged to about 5%, except beside narrow peaks and in dips. Those at the Fermi level are averaged over about 0.1 eV, so beside a steep edge they take in its tail.", "The rest of the states lies in shells that aren't named, such as most elements' outer s, or in no orbital, as between the atoms. Most metals' empty p shells aren't projected on, so their neighbours' counts and shares take in part of that weight.", "The d shell of La is wide enough to take in part of the neighbours' states, so its weight in the filled states and at the Fermi level can be too high.", "The f shell of La is empty in the free atom, so its count is mixed in from other states, and its weight in the filled states and at the Fermi level depends much on the projection.", "These states are calculated without spin–orbit coupling, which would split Pt 5d and Sn 5p."], "structure": {"cell": {"a": 4.366, "c": 10.152}, "sites": [["La", "2g", 0, 0.5, 0.2441], ["Pt", "1a", 0, 0, 0], ["Pt", "1b", 0.5, 0.5, 0], ["Pt", "2g", 0, 0.5, 0.6402], ["Sn", "1c", 0.5, 0.5, 0.5], ["Si", "1d", 0, 0, 0.5], ["Si", "2g", 0, 0.5, 0.8786]], "relaxed_in": "r²SCAN", "starting_structure": "a calculated one from the Alexandria database"}, "values": {"filled_shells": {"La 5d": {"electrons_per_atom": 2.2, "centre_eV": -2.92, "lower_mark_eV": -8.0, "upper_mark_eV": -0.4}, "La 4f": {"electrons_per_atom": 0.2, "centre_eV": -2.36, "lower_mark_eV": -5.7, "upper_mark_eV": -0.3}, "Pt 5d": {"electrons_per_atom": 8.9, "centre_eV": -4.08, "lower_mark_eV": -5.9, "upper_mark_eV": -2.1}, "Sn 5s": {"electrons_per_atom": 1.3, "centre_eV": -8.3, "lower_mark_eV": -10.8, "upper_mark_eV": -2.4}, "Sn 5p": {"electrons_per_atom": 2.6, "centre_eV": -3.92, "lower_mark_eV": -8.0, "upper_mark_eV": -0.8}, "Si 3p": {"electrons_per_atom": 2.8, "centre_eV": -3.9, "lower_mark_eV": -6.6, "upper_mark_eV": -0.7}}, "states_at_the_fermi_level_per_eV_per_atom": 0.54, "mean_states_per_eV_per_atom_in_ranges_from_the_fermi_level": {"−1.5 to 0 eV": 0.5, "−0.3 to 0 eV": 0.45, "0 to 0.3 eV": 0.53, "0 to 1.5 eV": 0.39}, "shares_at_the_fermi_level_percent": {"La 5d": 29, "Pt 5d": 25, "Si 3p": 24, "Sn 5p": 5, "La 4f": 4, "Sn 5s": 1, "the rest": 11}, "states_at_the_fermi_level_per_eV_per_atom_of_its_element": {"La 5d": 0.78, "La 4f": 0.11, "Pt 5d": 0.34, "Sn 5s": 0.077, "Sn 5p": 0.28, "Si 3p": 0.43}}, "ground_state": {"method": "r²SCAN", "program": "our DFT code", "energy_above_hull_meV_per_atom": 49, "magnetic_order": "none"}, "notes_on_the_results": {"notes": ["Within 1.5 eV of the Fermi level the density of states, per eV and atom and averaged over about 0.1 eV, is highest (0.66) at −0.80 eV. It stays above half of that from −2.43 to +1.13 eV, which reaches beyond those 1.5 eV. Within 1.5 eV of the Fermi level it is lowest (0.31) at +1.20 eV."]}, "run_times": {"this_property": ["Our DFT code, r²SCAN single point with density of states (10 atoms, 256 k-points, 1,575-point k-mesh for the density of states): 26 s on 16 vCPUs (AMD EPYC)."]}}